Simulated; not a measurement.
{"formula": "Sr2BeZrS5", "space_group": "Cmc2_1", "property": "spin–orbit splittings at the band edges", "method": {"name": "r²SCAN with spin–orbit coupling", "program": "dft", "known_error": "In our tests on 11 semiconductors with no atom heavier than tellurium, r²SCAN's split-off energies were typically 5% under the measured ones (in Carrier and Wei, arXiv:cond-mat/0403409), while its gaps are usually too narrow, and its spin splittings have had only one test against measurement (Sakano et al., arXiv:1205.3005)."}, "notes": ["The bands, and so the gap, were made self-consistent with spin–orbit coupling, with no atom moved.", "Coordinates of k are in the reciprocal axes of the conventional cell.", "The remaining notes are on the crystal's structure and ground state.", "The gap in r²SCAN is typically 20 to 30% too narrow, by our tests."], "values": {"r²SCAN_gap_without_the_coupling_eV": 1.21, "r²SCAN_gap_with_the_coupling_eV": 1.19, "valence_top_at": "near k = (0.03, 0.08, 0)", "conduction_bottom_at": "zone-boundary point k = (0, 1, 0)", "valence_split_off_energy_eV": 0.079, "valence_spin_splitting_meV": 18, "valence_spin_splitting_coefficient_α_eV_Å": 0.22, "conduction_spin_splitting_meV": 0, "conduction_spin_splitting_coefficient_α_eV_Å": "under 0.05"}, "structure": {"cell": {"a": 3.84, "b": 16.953, "c": 12.292}, "sites": [["Sr", "4a", 0, 0.1132, 0], ["Sr", "4a", 0, 0.1197, 0.3543], ["Be", "4a", 0, 0.4376, 0.2608], ["Zr", "4a", 0, 0.1982, 0.6607], ["S", "4a", 0, 0.0473, 0.6699], ["S", "4a", 0, 0.2979, 0.02], ["S", "4a", 0, 0.311, 0.3059], ["S", "4a", 0, 0.3458, 0.6754], ["S", "4a", 0, 0.4967, 0.405]], "relaxed_in": "r²SCAN", "starting_structure": "a calculated one from the Alexandria database"}, "ground_state": {"method": "r²SCAN", "program": "dft", "energy_above_hull_meV_per_atom": 40, "magnetic_order": "none"}, "notes_on_the_results": {"notes": ["Without the coupling, the valence edge at Γ has three levels within 71 meV. With it, the second pair of levels there lies 39 meV lower than the first, and the third 112 meV lower. That fits one threefold level which the crystal field has split, with a split-off energy of 79 meV, though the levels' orbitals weren't examined.", "Without the coupling, the conduction edge isn't a threefold level that lies clear of the other bands, so it gets no split-off energy.", "Spins at the valence edge: the band's two branches lie 18 meV apart. The edge lies 0.055 Å⁻¹ from Γ, where time reversal makes them meet, and 5.8 meV higher than the band there. Near Γ they part by 2αk, with a linear coefficient α of 0.22 eV Å along [0 1 0], 0.14 along [1 0 0], and next to nothing at right angles to both. The spins turn the opposite way to k as k goes round the point, in Dresselhaus's pattern. Their component along any one axis makes up at most 77% of their squared length, with each direction of k weighted by its splitting squared. But the spin–orbit field that splits the branches keeps less to one axis than the spins do, since they follow it more fully along some axes than along others. The field's share, which is the largest α² over the sum of α² along α's three principal axes, is 72%, and counts as the overall share. Rashba's pattern makes up 8% of the spins' squared length, with the same weights.", "Spins at the conduction edge: the band's two branches lie within 1 meV of each other. Near the zone-boundary point k = (0, 1, 0) they have no splitting that is linear in k, or one with a coefficient under 0.05 eV Å. The fit gives about 0.018, which is too small to be resolved here."]}, "run_times": {"this_property": ["r²SCAN+SOC single point with band energies (18 atoms, 24 k-points, with a search for the band edges over many further k-points): 57 s on 16 vCPUs (Intel Xeon)."]}}